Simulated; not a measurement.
{"formula": "LaMgCu5", "space_group": "Pnma", "property": "orbital make-up of the electronic states", "method": {"name": "r²SCAN, with Löwdin's projections of the states", "program": "our DFT code", "known_error": "In our tests on 61 crystals, our DFT code and VASP agreed within 0.05 eV on a centre and 1 point on a share nine times in ten, but another choice of orbitals often changes a share by 10 to 60% of itself, and typically moves a centre by 0.1 eV, or by 0.3 for an early metal's d and 0.7 for a metal's p."}, "notes": ["Our DFT code projects the states on free atoms' orbitals, made orthogonal by Löwdin's method, and our own script averages over energy, so counts and shares are approximate.", "A shell's centre is the mean energy of the middle 80% of its filled states, over all its element's atoms, and its marks are the means around their 10% and 90% points. Its count includes its share of the bonds, so a formally empty shell has one too.", "Energies are from the Fermi level, and states are counted down to −12 eV, or −17 for La 5d. A shell may have gaps between its marks, so its centre is a mean and needn't be a level. Weight in a distant band can pull a mark far out, and the centre too.", "Densities of states are of both spins, and are converged to about 5%, except beside narrow peaks and in dips. Those at the Fermi level are averaged over about 0.1 eV, so beside a steep edge they take in its tail.", "The d shell of La is wide enough to take in part of the neighbours' states, so its weight in the filled states and at the Fermi level can be too high.", "The f shell of La is empty in the free atom, so its count is mixed in from other states, and its weight in the filled states and at the Fermi level depends much on the projection."], "caution": "Some of these results are doubtful; see the notes after them.", "structure": {"cell": {"a": 8.39, "b": 5.079, "c": 10.522}, "sites": [["La", "4c", 0.2453, 0.25, 0.0607], ["Mg", "4c", 0.361, 0.25, 0.3632], ["Cu", "4c", 0.0827, 0.25, 0.5155], ["Cu", "4c", 0.1825, 0.25, 0.7428], ["Cu", "4c", 0.4475, 0.25, 0.6132], ["Cu", "8d", 0.069, 0.0011, 0.3134]], "relaxed_in": "r²SCAN", "starting_structure": "a calculated one from the Alexandria database"}, "values": {"filled_shells": {"La 5d": {"electrons_per_atom": 2.8, "centre_eV": -2.55, "lower_mark_eV": -5.1, "upper_mark_eV": -0.3}, "La 4f": {"electrons_per_atom": 0.2, "centre_eV": -1.96, "lower_mark_eV": -4.1, "upper_mark_eV": -0.2}, "Cu 3d": {"electrons_per_atom": 9.8, "centre_eV": -3.1, "lower_mark_eV": -4.2, "upper_mark_eV": -2.1}}, "states_at_the_fermi_level_per_eV_per_atom": 0.41, "mean_states_per_eV_per_atom_in_ranges_from_the_fermi_level": {"−1.5 to 0 eV": 0.4, "−0.3 to 0 eV": 0.42, "0 to 0.3 eV": 0.43, "0 to 1.5 eV": 0.44}, "shares_at_the_fermi_level_percent": {"La 5d": 30, "Cu 3d": 15, "La 4f": 4, "the rest": 50}, "states_at_the_fermi_level_per_eV_per_atom_of_its_element": {"La 5d": 0.87, "La 4f": 0.12, "Cu 3d": 0.087}}, "ground_state": {"method": "r²SCAN", "program": "our DFT code", "energy_above_hull_meV_per_atom": 0, "magnetic_order": "none"}, "notes_on_the_results": {"notes": ["Within 1.5 eV of the Fermi level the density of states, per eV and atom and averaged over about 0.1 eV, is highest (0.50) at +0.40 eV. Within 1.5 eV of the Fermi level it is lowest (0.35) at −0.80 eV.", "The rest of the states lies in shells that aren't named, such as most elements' outer s, or in no orbital, as between the atoms. At the Fermi level it is so large that the named shells are a poor description. Most metals' empty p shells aren't projected on, so their neighbours' counts and shares take in part of that weight."]}, "run_times": {"this_property": ["Our DFT code, r²SCAN single point with density of states (28 atoms, 140 k-points, 728-point k-mesh for the density of states): 3.8 min on 16 vCPUs (Intel Xeon)."]}}